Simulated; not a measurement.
{"formula": "InS", "space_group": "Pnnm", "property": "self-trapping of a carrier as a small polaron", "of": {"carrier": "electron"}, "method": {"name": "r²SCAN supercell at one k-point, searched from several distortions in PBEsol, with the carrier's self-interaction avoided by taking its energy from an orbital of the distorted, neutral cell and its forces from a run with a twentieth of it", "program": "VASP 6.6.1, with our DFT code for the permittivities", "known_error": "In 34 cases in oxides and halides, of which only three were free holes, it agreed with measurement on whether a carrier traps itself."}, "notes": ["A starting distortion around a single atom was calculated for In, and for no other element.", "The remaining notes are on the crystal's structure and ground state.", "The gap in r²SCAN is typically 20 to 30% too narrow, by our tests."], "caution": "Some of these results are doubtful; see the notes after them.", "structure": {"cell": {"a": 4.703, "b": 10.658, "c": 3.964}, "sites": [["In", "4g", 0.124, 0.1194, 0], ["S", "4g", 0.0417, 0.6552, 0]], "relaxed_in": "r²SCAN", "starting_structure": "a measured one from the Crystallography Open Database"}, "values": {"trapping_energy_eV": 0.0}, "ground_state": {"method": "r²SCAN", "program": "our DFT code", "energy_above_hull_meV_per_atom": 0, "magnetic_order": "none"}, "notes_on_the_results": {"notes": ["The supercell has 48 atoms, and its images lie 10.2 Å apart. In that cell, at one mean-value k-point, away from Γ, VASP relaxed four starting distortions with PBEsol, in which none bound the electron, and then the likeliest of them with r²SCAN. In r²SCAN, at that k-point, the undistorted cell's lowest empty orbital is 61% on In and 39% on S, counting only what lies within spheres about the atoms, which would miss much of it if it is s-like.", "No self-trapped electron was found. From the likeliest starting structure it spread too far to count as localised in both functionals, even when the forces that it exerts on the atoms were artificially increased. So the trapping energy is given as 0. A large polaron, wider than the cell, isn't ruled out.", "Another form of this crystal is 5 meV per atom lower, so this one may be unstable to a distortion that this supercell can't hold.", "The remaining notes are on the crystal's structure and ground state.", "Its volume ends 7% larger than in the measured structure from which it began, which is beyond the usual error."]}, "run_times": {"this_property": ["Our DFT code, r²SCAN single point (8 atoms, 48 k-points): 4 s on 4 vCPUs (AMD EPYC).", "Our DFT code, r²SCAN DFPT Γ-point phonons, permittivity and Born charges with their ground state (8 atoms, 80 k-points, further k-points of its own for the field's response): 22 s on 16 vCPUs (AMD EPYC)."]}}